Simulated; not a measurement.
{"material": "amorphous Zr₅₀Pt₃₅P₁₅", "nominal_atomic_percent": {"P": 15.0, "Pt": 35.0, "Zr": 50.0}, "how_its_cells_were_made": "The learned potential PET-MAD-S 1.6 cooled 6 melts of about 100 atoms (starting temperature 2600 to 3000 K) at 29 to 32 K/ps, with its pressure corrected to DFT's, to 45% of their starting temperature, and then to 300 K in a few ps. VASP, in r²SCAN at one k-point, without spin, then relaxed each glass's atoms and volume at 0 K. So fast a quench leaves more disorder than a real glass has, and the composition may really crystallise or unmix.", "cell": "Number 3 of 6. One cell's values scatter about the glass's.", "atoms_in_the_cell": {"P": 14, "Pt": 34, "Zr": 48}, "structure": {"method": "A learned potential's quench, relaxed in r²SCAN by VASP.", "cubic_cell_side_angstrom": 12.185, "positions_angstrom": {"P": [[4.12, 3.07, 0.64], [8.66, 7.28, 0.72], [10.23, 6.48, 5.16], [4.85, 7.34, 3.07], [6.88, 1.71, 2.74], [0.83, 10.2, 3.18], [3.71, 8.03, 6.45], [2.3, 11.45, 10.42], [7.01, 9.58, 10.05], [2.9, 4.87, 5.24], [3.85, 2.91, 8.68], [7.76, 6.52, 9.15], [9.84, 9.92, 7.61], [5.11, 0.3, 6.7]], "Pt": [[3.23, 0.11, 1.01], [1.91, 3.15, 3.74], [1.38, 1.71, 10.4], [8.39, 10.25, 5.64], [4.32, 10.23, 7.12], [6.81, 0.32, 11.24], [11.29, 2.54, 5.41], [5.33, 5.03, 12.11], [7.03, 5.3, 7.22], [3.81, 6.94, 10.19], [2.6, 1.05, 5.37], [5.97, 8.92, 1.64], [11.55, 3.26, 2.67], [10.78, 6.03, 11.96], [8.1, 5.55, 4.59], [10.15, 5.93, 9.17], [6.11, 3.66, 3.91], [0.21, 0.4, 6.67], [11.47, 1.55, 0.26], [4.45, 11.44, 4.46], [9.41, 3.33, 0.82], [9.88, 0.34, 4.31], [11.21, 2.44, 8.49], [1.33, 8.25, 1.61], [12.01, 9.32, 10.31], [10.77, 10.55, 2.33], [7.56, 2.83, 6.31], [2.39, 9.22, 11.52], [10.39, 11.22, 11.74], [8.0, 10.72, 3.02], [8.41, 3.46, 9.02], [8.91, 11.44, 9.4], [0.47, 5.11, 8.41], [0.22, 9.95, 7.56]], "Zr": [[6.75, 2.65, 0.4], [2.0, 10.42, 5.57], [9.9, 4.44, 6.87], [6.91, 10.79, 7.79], [7.02, 0.47, 4.94], [3.38, 10.05, 2.42], [0.74, 11.3, 0.46], [8.38, 5.04, 11.28], [0.23, 5.02, 4.9], [2.72, 4.3, 10.81], [5.39, 6.1, 5.29], [6.47, 7.42, 11.33], [8.78, 8.2, 3.29], [5.69, 7.94, 8.27], [11.71, 7.38, 7.24], [1.62, 2.46, 1.04], [5.94, 9.23, 4.71], [0.88, 5.6, 1.65], [11.83, 7.85, 3.76], [0.51, 0.68, 3.65], [11.7, 3.78, 10.84], [2.97, 5.76, 7.73], [9.22, 0.63, 1.65], [10.13, 5.62, 2.44], [9.48, 0.95, 7.06], [11.07, 10.35, 5.18], [8.15, 10.0, 0.26], [9.25, 1.59, 10.63], [3.88, 4.72, 2.63], [4.14, 1.59, 3.06], [6.36, 1.63, 8.65], [4.8, 10.28, 11.17], [6.85, 5.88, 2.13], [4.14, 1.31, 10.96], [11.79, 11.99, 9.37], [9.47, 8.5, 9.79], [5.96, 11.72, 1.68], [3.63, 7.19, 0.72], [8.97, 3.0, 3.89], [2.92, 0.3, 8.11], [11.01, 8.53, 0.62], [4.56, 3.02, 6.14], [0.85, 6.84, 10.61], [5.7, 4.68, 9.42], [2.42, 9.04, 8.76], [8.43, 7.68, 6.67], [1.41, 2.91, 7.2], [2.51, 7.3, 4.22]]}}, "density": {"method": "The volume that VASP's r²SCAN gave after the learned potential's quench.", "known_error": "Against 31 measured amorphous metals it was 3% high on average, and its root-mean-square error in a change was 9%.", "g_per_cm3": 10.5}, "resistivity": {"method": "Calculated by the Kubo–Greenwood formula, in r²SCAN without spin, by our plane-wave PAW DFT code, at 500 eV on a shifted 3×3×3 mesh. The formula's delta function is broadened to a half-width of 0.1 eV at 1/e of its height. The conductivity is averaged over the axes. The structure is VASP's relaxed one, with no thermal motion, so the temperature enters only by the Fermi function. Spin–orbit coupling, localisation beyond the cell, and a real sample's impurities, voids and surfaces are left out.", "known_error": "It narrowly missed our bar on 93 measured amorphous metals with under 40% of Mn, Fe and Co. It was about 10% low on average, and the root-mean-square error of the logarithm was 26% (32% among films), against 53% for one constant. By a split made afterwards, the 71 that are based on transition metals give 21% against 28%, with 83% of clearly different pairs in the right order, where our bar is 85%. All ten that measure over 300 µΩ cm came out at 0.4 to 0.7 of that. Only one of the 93 held nitrogen, and none was a boride or phosphide of an early transition metal.", "cautions": ["Some of these results are doubtful; see the notes after them."], "at_300_k_microohm_cm": 213.0, "at_other_broadenings_microohm_cm": {"0.05 eV": 228.0, "0.2 eV": 205.0, "0.4 eV": 197.0}, "notes_on_the_results": {"cautions": ["In this cell, the program found no broadening at which the conductivity is level at 300 K.", "The ten checked alloys that were calculated at over 200 µΩ cm came out at 0.5 to 1.4 of their measured values, and mostly too low."]}}, "density_of_states": {"method": "Our sums over the same levels, in r²SCAN without spin, by our plane-wave PAW DFT code, each broadened by exp(−x²/s²) with s = 0.15 eV, and counting both spins.", "known_error": "It wasn't checked against measurements. A measured Sommerfeld coefficient is larger than the bare one, by the electrons' coupling to vibrations and spins.", "at_the_fermi_level_per_ev_and_atom": 0.67}, "run_times": ["r²SCAN ground state and Kubo–Greenwood sums in our DFT code (96 atoms): 277 s on 16 vCPUs (AMD EPYC)."]}